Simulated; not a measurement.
{"formula": "TlCuHfSe3", "space_group": "Cmcm", "property": "surface energy and band edges", "of": {"face": "(0 1 1)", "termination": "Cu, with Se at 0.85 Å beneath it as cut"}, "method": {"name": "r²SCAN on a slab, with HSE06 for the band edges that are marked so", "program": "dft", "known_error": "In our tests on ten faces, ionisation energies were on average 0.4 eV off in HSE06 and 0.8 in r²SCAN, and up to 1.1 and 1.7 too low (MgO), and seven faces' affinities 0.3 and 0.4 eV off on average, and up to 0.9 and 1.2; the surface energy is untested."}, "notes": ["The band edges are the crystal's own, and leave out the face's states in the gap.", "The cut isn't flat, but goes round some atoms.", "The cut breaks 8.7 Tl–Se (3.37 to 3.54 Å), 2.9 Cu–Se (2.40 Å) and 2.9 Hf–Se (2.71 Å) bonds per nm², besides 5.8 Cu–Hf (3.23 Å) contacts, for the two new faces together.", "The slab is bare and stoichiometric. A learned potential (PET-OMat) chose its cut and starting positions, from which r²SCAN relaxed it, with its middle held. A reconstruction may have been missed.", "The remaining notes are on the crystal's structure and ground state.", "r²SCAN puts Cu's and Ag's filled d levels too high, so such a compound's gap is typically 0.6 to 1.1 eV too narrow, and can close."], "values": {"surface_energy_J_per_m2": 0.35, "ionisation_energy_eV": 4.9, "electron_affinity_eV": 4.18, "ionisation_energy_hse06_eV": 5.28, "electron_affinity_hse06_eV": 4.03, "gap_at_face_eV": 0.58, "filled_surface_states_above_valence_top_eV": 0.13, "tensile_surface_stress_averaged_over_directions_N_per_m": 0.2, "outer_atoms_move_out_from_slab_middle_A": {"Cu": -0.28}}, "structure": {"cell": {"a": 3.848, "b": 14.698, "c": 10.142}, "sites": [["Tl", "4c", 0, 0.2516, 0.25], ["Cu", "4c", 0, 0.5375, 0.25], ["Hf", "4a", 0, 0, 0], ["Se", "4c", 0, 0.9355, 0.25], ["Se", "8f", 0, 0.3758, 0.549]], "relaxed_in": "r²SCAN", "starting_structure": "a calculated one from the Materials Project", "slab": {"atoms": 60, "thickness_A": 20.9, "surface_cell": {"a": 3.85, "b": 17.86, "gamma": 90.0}}}, "ground_state": {"method": "r²SCAN", "program": "dft", "energy_above_hull_meV_per_atom": 0, "magnetic_order": "none"}, "notes_on_the_results": {"notes": ["The values leave out spin–orbit coupling, which takes the crystal's gap from 0.71 to 0.68 eV, and can move both band edges."]}, "run_times": {"this_property": ["The learned potential PET-OMat, first guess at the structure, which DFT may not use (12 atoms): 9 s on 4 vCPUs (AMD EPYC).", "The learned potential PET-OMat, screening and relaxations of candidate slabs, 3 runs (at most 128 atoms): from 82 s (1 face) to 6.1 min (14 faces) on 16 vCPUs (AMD EPYC), summing to 10 min.", "r²SCAN relaxation in a fixed cell (24 atoms, 18 k-points, cell with vacuum, 6 steps): 94 s on 4 vCPUs (Intel Xeon 6975P-C).", "r²SCAN relaxation in a fixed cell, 5 runs (cell with vacuum): from 29 s (36 atoms, 18 k-points, 4 steps) to 28 min (120 atoms, 6 k-points, 23 steps) on 16 vCPUs, summing to 37 min.", "r²SCAN single point, 7 runs: from 23 s (24 atoms, 10 k-points, cell with vacuum) to 2.6 min (36 atoms, 24 k-points, cell with vacuum) on 4 vCPUs, summing to 7.2 min.", "r²SCAN single point, 10 runs: from 60 s (36 atoms, 16 k-points, cell with vacuum) to 6.1 min (60 atoms, 45 k-points, cell with vacuum) on 16 vCPUs, summing to 28 min.", "r²SCAN single point with band energies, 3 runs (cell with vacuum): from 54 s (36 atoms, 24 k-points, bands at 21 k-points) to 7.5 min (120 atoms, 8 k-points, bands at 11 k-points) on 16 vCPUs, summing to 14 min.", "r²SCAN single point with band energies (12 atoms, 81 k-points, bands at 1 k-point): 25 s on 4 vCPUs (Intel Xeon Platinum 8124M).", "HSE06 single point with band energies (12 atoms, 81 k-points, bands at 3 k-points): 65 s on 16 vCPUs (Intel Xeon).", "HSE06 single point, 2 runs (cell with vacuum): 1.8 min (24 atoms, 10 k-points) and 3.6 min (36 atoms, 5 k-points) on 16 vCPUs (Intel Xeon).", "Together these used 26 vCPU-hours.", "These runs were for 5 cuts of its faces together."]}}